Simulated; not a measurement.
{"material": "amorphous Ge₁₄Te₄₆Se₄₀", "nominal_atomic_percent": {"Ge": 14.0, "Se": 40.0, "Te": 46.0}, "how_its_cells_were_made": "A learned potential (a NEP) cooled 6 melts of about 100 atoms (starting temperature 1200 K) at 0.7 K/ps, under 0.3 GPa, and another, PET-MAD, annealed them. VASP, in r²SCAN+rVV10 without spin, then relaxed each glass's atoms and volume at 0 K. The melts were cooled under a load, which was chosen to bring six trial glasses near their measured densities. So fast a quench leaves more disorder than a real glass has, and the composition may really crystallise or unmix.", "cell": "Number 3 of 6. One cell's values scatter about the glass's.", "atoms_in_the_cell": {"Ge": 14, "Se": 40, "Te": 46}, "structure": {"method": "A learned potential's quench, last relaxed in r²SCAN+rVV10 by our DFT code.", "cubic_cell_side_angstrom": 14.936, "positions_angstrom": {"Ge": [[12.47, 1.79, 9.95], [12.39, 1.36, 4.53], [14.64, 8.05, 6.53], [6.79, 3.28, 1.08], [10.1, 3.93, 5.86], [12.42, 7.12, 12.53], [8.17, 3.52, 13.36], [3.72, 13.83, 3.64], [13.23, 3.68, 12.29], [1.01, 5.68, 13.06], [12.65, 5.9, 4.37], [0.53, 2.99, 4.4], [7.5, 3.15, 7.45], [8.85, 2.13, 10.63]], "Se": [[6.61, 0.89, 0.97], [5.91, 4.23, 2.98], [10.33, 5.43, 4.04], [2.87, 13.18, 9.56], [0.98, 6.29, 0.39], [13.14, 7.94, 3.18], [7.1, 6.7, 6.05], [8.42, 1.2, 12.79], [12.25, 3.01, 6.27], [12.04, 5.11, 13.77], [5.94, 4.13, 13.92], [5.07, 11.73, 12.35], [12.39, 1.47, 12.32], [11.67, 1.83, 2.29], [9.11, 4.39, 11.35], [13.05, 4.1, 9.96], [0.56, 3.36, 12.94], [13.65, 10.05, 7.04], [6.91, 1.8, 9.31], [5.06, 0.66, 4.56], [2.78, 14.8, 13.05], [14.67, 0.78, 4.74], [13.01, 6.29, 6.69], [9.16, 4.82, 7.9], [1.33, 4.18, 6.33], [1.55, 7.64, 7.99], [2.55, 14.66, 1.75], [10.69, 7.61, 1.09], [14.61, 7.01, 11.59], [5.15, 11.94, 3.3], [2.55, 2.93, 3.18], [10.98, 14.53, 5.27], [8.49, 2.24, 5.48], [10.36, 1.14, 9.11], [5.27, 3.66, 6.7], [2.19, 13.26, 5.36], [3.22, 7.44, 6.36], [13.98, 0.55, 8.66], [14.16, 4.52, 3.11], [9.09, 3.87, 0.59]], "Te": [[14.72, 12.56, 1.57], [8.86, 12.69, 7.17], [12.26, 11.67, 2.5], [6.22, 12.46, 7.89], [6.8, 6.73, 10.1], [3.0, 0.36, 8.17], [8.55, 8.49, 7.21], [8.65, 9.06, 1.34], [1.45, 1.99, 9.74], [7.89, 12.68, 0.36], [13.2, 10.55, 11.68], [7.09, 14.09, 4.66], [0.64, 7.82, 4.03], [10.4, 9.08, 5.28], [5.11, 0.82, 12.76], [3.84, 3.34, 10.61], [6.09, 13.7, 11.17], [6.9, 10.55, 13.82], [13.52, 13.07, 10.06], [10.55, 13.02, 14.5], [7.05, 6.61, 2.21], [10.45, 13.69, 11.81], [13.95, 14.38, 14.61], [4.99, 10.09, 7.19], [4.28, 5.15, 8.51], [0.58, 11.46, 12.92], [0.83, 8.82, 14.72], [5.81, 7.96, 4.24], [11.1, 7.51, 10.28], [12.58, 12.56, 5.1], [0.76, 11.9, 8.66], [8.77, 8.07, 11.63], [3.38, 13.04, 14.81], [3.27, 8.78, 13.33], [2.08, 10.09, 11.01], [3.37, 6.06, 12.02], [13.81, 1.92, 0.95], [1.55, 10.77, 4.72], [5.11, 8.91, 9.7], [3.16, 10.49, 2.45], [9.04, 10.75, 3.6], [11.93, 9.16, 14.12], [10.41, 10.87, 8.65], [8.55, 0.28, 2.49], [9.3, 11.22, 11.13], [2.91, 5.21, 4.6]]}}, "density": {"method": "The volume that VASP's r²SCAN+rVV10 gave after the learned potential's quench.", "known_error": "It was about 4% under the measured density in 32 chalcogenide glasses and films.", "g_per_cm3": 5.01}, "thermal_conductivity": {"method": "Calculated by the harmonic theory of Allen and Feldman, in r²SCAN+rVV10 without spin, by our plane-wave PAW DFT code. That relaxed the cell's atoms again at its volume, to 0.003 eV/Å, and found its force constants by perturbation theory, at 300 eV and Γ. They were interpolated to 4×4×4 wavevectors. The long-ranged forces of the Born charges are left out in this cell, where the filled and empty levels at that k-point, which may be a defect's, lie within 0.5 eV, and the levels there are smeared by 0.05 eV. A mode's diffusivity sums its couplings to the others by the heat flux, and we gave that sum's delta function a Gaussian's standard deviation of 0.31 meV, which is four spacings of the lower half of the modes. The modes have Bose–Einstein statistics, and the structure is frozen at every temperature. Anharmonicity, the long free paths of sound waves, any electrons' heat and a film's interfaces are left out.", "known_error": "It usually reads low, and it failed its check on changes. For about 35 chalcogenide glasses and films at room temperature, it gave a median of about 0.75 of the measured value, and 0.6 to 1.15 for eight in ten. Most bulk selenides read about 0.7, as did Ge₂Sb₂Te₅, the best-measured film, while one laboratory's films and two Te-rich glasses mostly read high. It followed the changes among bulk Ge–Ga–Se glasses, but among like tellurides it did worse than assuming none. Other temperatures are unchecked, and many such glasses soften or crystallise below 600 K.", "at_300_k_w_per_m_k": 0.125, "along_x_y_and_z_at_300_k_w_per_m_k": [0.123, 0.148, 0.103], "by_temperature_w_per_m_k": {"100 K": 0.117, "150 K": 0.122, "200 K": 0.123, "250 K": 0.124, "300 K": 0.125, "400 K": 0.125, "500 K": 0.125, "600 K": 0.125}}, "run_times": ["r²SCAN+rVV10 relaxation, perturbation theory and Allen–Feldman sums in our DFT code (100 atoms): 3,150 s on 16 vCPUs (AMD EPYC)."]}